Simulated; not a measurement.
{"formula": "Co3Al2Si3O12", "space_group": "Ia-3d", "property": "refractive index and optical absorption", "method": {"name": "r²SCAN+U by independent particles, moved to HSE06's gap, without excitons, local fields, phonons or spin–orbit coupling", "program": "dft", "known_error": "We have no test on magnets, and in our tests on 54 other crystals with direct gaps over 1.2 eV, it missed the refractive index measured below the gap by 3% on average."}, "notes": ["In a magnet one shift for all transitions is crude, and those within an ion's own shell, which colour many such crystals, are missing.", "The onsets share the error of HSE06's gap. In our tests on 44 magnetic insulators of 3d metals, HSE06 missed the measured gap, mostly an edge of absorption, by 0.7 eV on average, and was usually too wide.", "The remaining notes are on the crystal's structure and ground state.", "In our tests on oxides, the gap in r²SCAN with a U missed measured ones by 0.5 eV on average, and was about as often too wide as too narrow.", "r²SCAN+U can choose the wrong magnetic order, or give one to a crystal that really has none."], "values": {"refractive_index_at_long_wavelengths": 1.8, "electronic_permittivity": 3.22, "refractive_index_at_589_nm": 1.82, "abbe_number": 54, "onset_of_direct_absorption_at_1_per_μm_eV": 5.05, "onset_above_band_gap_eV": 0.01, "onset_of_direct_absorption_at_10_per_μm_eV": 5.24, "direct_absorption_at_589_nm_per_μm": 0, "efficiency_of_an_ideal_solar_cell_0.5_μm_thick_by_direct_absorption_percent": 0.0}, "structure": {"cell": {"a": 11.456}, "sites": [["Co", "24c", 0.125, 0, 0.25], ["Al", "16a", 0, 0, 0], ["Si", "24d", 0.375, 0, 0.25], ["O", "96h", 0.0339, 0.0514, 0.6528]], "relaxed_in": "r²SCAN+U (U = 2.3 eV on Co)", "starting_structure": "a measured one from the Crystallography Open Database"}, "ground_state": {"method": "r²SCAN+U", "program": "dft", "energy_above_hull_meV_per_atom": 13, "magnetic_order": "antiferromagnetic"}, "notes_on_the_results": {"notes": ["Every transition is moved up by 1.20 eV, which makes the least direct gap 5.05 eV, as in HSE06. That is also its band gap, to within 0.02 eV.", "The transition across r²SCAN+U's least direct gap, at H, is weak: its Kane energy 2|p|²/m is 0.51 eV, as a mean over polarisations. That is summed over the 3 transitions within about 0.03 eV of the lowest. The first transition at that point whose mean Kane energy is 1 eV or more lies 1.76 eV higher.", "Up to 12 eV, the mean ε₂, smoothed by 0.1 eV, has peaks of 0.79 at 5.9 eV and 1.7 at 7.2 eV."]}, "run_times": {"this_property": ["HSE06 single point with band energies (80 atoms, 2×2×2 k-mesh, bands at 2 k-points, spin-polarised): 1.8 min on 32 vCPUs (AMD EPYC).", "r²SCAN+U single point with independent-particle optics (80 atoms, 4×4×4 k-mesh, 528 bands, k·p interpolation between the k-points, spin-polarised): 3.1 min on 16 vCPUs (AMD EPYC).", "r²SCAN+U single point with independent-particle optics (80 atoms, 4×4×4 k-mesh, 1 k-point for the optics, 178 empty bands, spin-polarised): 3.1 min on 16 vCPUs (AMD EPYC).", "Together these used 2.6 vCPU-hours."]}}